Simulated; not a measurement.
{"material": "MgPd on SiGe(110)", "family": "metallic compounds on silicon and germanium", "design": {"semiconductor": "SiGe", "face": "(110)", "contact": "MgPd"}, "name": "MgPd on SiGe(110)", "semiconductor": "SiGe", "semiconductor_face": "(110)", "contact": "MgPd", "contact_structure": "relaxed from COD 1538006", "contact_space_group": "Pm-3m", "spin": "none, so any magnetic order is left out", "terminating_element": null, "segregated_element": null, "method": "Periodic cells of alternating semiconductor and contact, each with two interfaces and its own orientation of the contact, which takes the strain. The learned potential PET-MAD chose each cell's endings and arrangement. Our DFT code then relaxed all but the semiconductor's middle in r²SCAN (PAW, 480 eV). A barrier joins r²SCAN's Fermi level to the bulk's HSE06 band edges through the electrostatic potential in that middle, with spin–orbit coupling in the valence edge. It and the interface energy are means of the cell's two interfaces. The interface energy is against the bulk semiconductor and the strained contact, whose strain energy is the learned potential's, at the chemical potentials given, which are in the middle of any range that is left free, and against the pure element for any added atoms. That with no reservoir has each cell at the potentials that favour it least, of those that the two crystals allow. A relaxation has settled once its forces are under 0.12 eV/Å and the next step promises under 0.03 eV, or once they are under 0.35 eV/Å and two steps have gained under 0.03 eV.", "check_against_measurements": {"summary": "This method failed its comparison with measurements on such contacts. Against published barriers of 12 compound contacts on Si and Ge, half of them sputtered nitrides and most with one reading, it was 0.30 eV off (root mean square). The difference between two contacts was 0.36 eV off, which is worse than the 0.26 eV of predicting none, and had the right sign in only 7 of 18 pairs that differ by 0.2 eV or more. Three of the nitrides, including the worst miss, had an amorphous layer at the interface, which the calculation lacks, but it fails without them too. SiGe and interface energies are unchecked. So these values are this method's, and aren't known to be a real contact's.", "properties": {}}, "notes": ["every interface is clean and at 0 K; the search lets the outer 3 to 4 Å of each crystal mix, which for a reactive metal can take up most or all of the contact, as that may be only 11 Å thick", "the search is short and can miss the lowest arrangement, and the barriers have no image lowering or band bending", "the k-mesh is shifted to leave out the zone's centre, so states at a band's very edge aren't sampled; a negative barrier means that the Fermi level lies in the band, and its size is rough", "VASP supplied the band edges' small steps from the k-mesh to the true extrema, and the spin–orbit shift", "SiGe is an ordered crystal, which stands for the alloy with equal parts"], "caution": "Some of these results are doubtful; see the notes after them.", "electron_barrier_eV": 0.71, "hole_barrier_eV": 0.33, "hse06_band_gap_eV": 1.03, "interface_energy_J_per_m2": 0.58, "interface_energy_with_no_reservoir_J_per_m2": 1.02, "values_are": "means over the cells", "cells_without_a_result": 0, "barrier_standard_error_eV": 0.07, "barrier_standard_error_is": "from the 0.14 eV by which such a contact's cells usually scatter", "chemical_potentials_against_the_elements_eV": {"Si": 0.01, "Ge": 0.01, "Mg": -0.72, "Pd": -0.72}, "cells": [{"contact_face": "(100)", "contact_strains_percent": [1.5, -4.3], "area_angstrom2": 87.0, "formula": "Ge52Mg36Pd46Si53", "electron_barrier_eV": 0.66, "hole_barrier_eV": 0.37, "interface_energy_J_per_m2": 0.49, "k_mesh": [4, 4, 1], "largest_force_eV_per_angstrom": 0.083, "relaxation_settled": true, "thickest_mixed_layer_angstrom": 0.3, "contact_atoms": 82, "contact_atoms_over_3.6_angstrom_from_the_semiconductors": 46, "structure_from_the_learned_potential": {"lattice_angstrom": [[7.841, 5.545, 0.0], [-7.841, 5.545, 0.0], [3.287, -0.783, 39.779]], "species": ["Pd", "Pd", "Pd", "Pd", "Pd", "Pd", "Pd", "Pd", "Pd", "Mg", "Mg", "Mg", "Mg", "Mg", "Mg", "Mg", "Mg", "Mg", "Pd", "Pd", "Pd", "Pd", "Pd", "Pd", "Pd", "Pd", "Pd", "Si", "Si", "Si", "Pd", "Ge", "Si", "Ge", "Ge", "Ge", "Si", "Ge", "Ge", "Ge", "Si", "Ge", "Si", "Si", "Si", "Si", "Ge", "Si", "Ge", "Si", "Ge", "Ge", "Si", "Si", "Si", "Si", "Ge", "Ge", "Ge", "Ge", "Si", "Si", "Si", "Si", "Ge", "Ge", "Ge", "Ge", "Si", "Si", "Si", "Si", "Ge", "Ge", "Ge", "Ge", "Si", "Si", "Si", "Si", "Ge", "Ge", "Ge", "Ge", "Si", "Si", "Si", "Si", "Ge", "Ge", "Ge", "Ge", "Si", "Si", "Si", "Si", "Ge", "Ge", "Ge", "Ge", "Si", "Si", "Si", "Si", "Ge", "Ge", "Ge", "Ge", "Ge", "Ge", "Si", "Si", "Ge", "Si", "Ge", "Si", "Si", "Si", "Si", "Ge", "Ge", "Ge", "Ge", "Si", "Ge", "Ge", "Ge", "Si", "Ge", "Si", "Si", "Si", "Si", "Pd", "Pd", "Pd", "Pd", "Pd", "Pd", "Pd", "Pd", "Pd", "Mg", "Mg", "Mg", "Mg", "Mg", "Mg", "Mg", "Mg", "Mg", "Pd", "Pd", "Pd", "Pd", "Pd", "Pd", "Pd", "Pd", "Pd", "Mg", "Mg", "Mg", "Mg", "Mg", "Mg", "Mg", "Mg", "Mg", "Pd", "Pd", "Pd", "Pd", "Pd", "Pd", "Pd", "Pd", "Pd", "Mg", "Mg", "Mg", "Mg", "Mg", "Mg", "Mg", "Mg", "Mg"], "cartesian_positions_angstrom": [[-2.125, 4.505, -16.747], [3.975, 7.594, -16.726], [2.252, 5.099, -16.717], [-2.97, 8.83, -16.664], [-0.336, 6.978, -16.689], [-4.722, 6.347, -16.641], [0.492, 2.608, -16.638], [6.608, 5.716, -16.614], [1.353, 9.436, -16.615], [-2.433, 6.665, -15.152], [0.053, 4.78, -15.136], [-1.775, 2.397, -15.126], [1.875, 7.216, -15.123], [2.669, 2.944, -15.092], [-4.274, 4.217, -15.069], [4.353, 5.46, -15.081], [-0.828, 9.119, -14.934], [-6.898, 6.004, -14.894], [-4.315, 6.445, -13.408], [0.252, 2.682, -13.403], [1.445, 9.107, -13.313], [-0.116, 6.72, -13.318], [6.305, 5.92, -13.321], [2.083, 4.821, -13.153], [4.626, 3.458, -13.175], [-2.118, 4.662, -13.147], [4.072, 7.894, -13.087], [-2.202, 7.064, -12.242], [2.404, 2.582, -12.148], [1.97, 7.127, -12.152], [-6.754, 5.964, -12.035], [4.179, 5.552, -12.039], [-1.662, 2.425, -11.985], [-0.674, 9.475, -11.961], [-4.464, 4.489, -11.926], [-0.006, 4.636, -11.849], [-0.033, 11.071, -9.948], [-5.774, 7.022, -9.892], [-2.005, 6.777, -9.839], [1.936, 6.921, -9.747], [-3.979, 5.441, -9.738], [-1.857, 1.534, -9.716], [4.004, 5.741, -9.687], [0.012, 5.512, -9.647], [-1.951, 8.298, -7.951], [1.971, 2.781, -7.882], [-0.011, 9.734, -7.93], [1.92, 8.344, -7.843], [3.955, 4.147, -7.892], [-1.936, 2.819, -7.751], [-3.943, 4.122, -7.777], [0.025, 4.143, -7.731], [-3.919, 5.561, -5.868], [0.002, -0.016, -5.914], [0.005, 5.58, -5.839], [3.922, 5.526, -5.901], [1.969, 6.936, -5.888], [-1.958, 6.959, -5.92], [5.885, 6.906, -5.86], [-5.879, 6.936, -5.905], [-1.96, 8.317, -3.921], [1.96, 2.772, -3.921], [1.96, 8.317, -3.921], [-1.96, 2.772, -3.921], [-3.921, 4.158, -3.921], [0.0, 9.703, -3.921], [0.0, 4.158, -3.921], [3.921, 4.158, -3.921], [0.0, 0.0, -1.96], [3.921, 5.545, -1.96], [-3.921, 5.545, -1.96], [0.0, 5.545, -1.96], [-1.96, 6.931, -1.96], [-5.881, 6.931, -1.96], [1.96, 6.931, -1.96], [5.881, 6.931, -1.96], [1.96, 2.772, 0.0], [-1.96, 2.772, 0.0], [-1.96, 8.317, 0.0], [1.96, 8.317, 0.0], [0.0, 9.703, 0.0], [3.921, 4.158, 0.0], [-3.921, 4.158, 0.0], [0.0, 4.158, 0.0], [3.921, 5.545, 1.96], [0.0, 5.545, 1.96], [-7.841, 5.545, 1.96], [-3.921, 5.545, 1.96], [-5.881, 6.931, 1.96], [5.881, 6.931, 1.96], [-1.96, 6.931, 1.96], [1.96, 6.931, 1.96], [-1.96, 2.772, 3.921], [1.96, 8.317, 3.921], [1.96, 2.772, 3.921], [-1.96, 8.317, 3.921], [3.921, 4.158, 3.921], [0.0, 4.158, 3.921], [0.0, 9.703, 3.921], [-3.921, 4.158, 3.921], [-0.002, 5.507, 5.938], [-3.911, 5.557, 5.875], [3.92, 5.552, 5.869], [-0.02, 0.026, 5.848], [5.878, 6.97, 5.938], [1.958, 6.918, 5.872], [-5.899, 6.927, 5.89], [-1.946, 6.911, 5.862], [3.854, 4.069, 7.749], [-0.007, 9.671, 7.737], [2.01, 8.392, 7.761], [-1.962, 8.334, 7.781], [-3.86, 4.18, 7.841], [1.881, 2.74, 7.882], [-0.004, 4.195, 8.0], [-1.957, 2.753, 7.994], [3.768, 5.398, 9.687], [-3.855, 5.672, 9.711], [-0.062, 10.956, 9.714], [2.084, 7.112, 9.734], [-5.956, 6.815, 9.778], [-1.9, 7.071, 9.779], [5.762, 6.708, 9.85], [0.113, 5.751, 9.907], [3.394, 4.225, 11.796], [-0.241, 9.962, 11.899], [-0.993, 3.413, 11.93], [2.443, 8.148, 11.953], [-3.801, 5.343, 12.056], [-1.76, 7.938, 12.058], [1.828, 1.435, 12.186], [0.535, 5.517, 12.232], [5.309, 6.838, 12.26], [-3.884, 7.701, 13.133], [-5.969, 4.672, 13.141], [0.42, 7.721, 13.2], [5.422, 4.624, 13.204], [1.422, 3.546, 13.242], [2.916, 6.197, 13.28], [-3.43, 3.237, 13.27], [-0.299, 1.075, 13.281], [-1.673, 5.768, 13.299], [-0.993, 3.402, 14.942], [-0.132, 10.151, 15.076], [-3.685, 5.307, 15.084], [-1.879, 7.767, 15.086], [0.734, 5.818, 15.104], [1.675, 1.525, 15.104], [3.392, 4.046, 15.111], [5.106, 6.534, 15.112], [2.442, 8.312, 15.118], [-1.457, 5.556, 16.648], [-3.176, 3.125, 16.642], [-0.547, 1.259, 16.664], [1.174, 3.695, 16.662], [5.548, 4.347, 16.696], [0.288, 8.016, 16.691], [-5.803, 4.939, 16.699], [2.917, 6.174, 16.701], [-4.04, 7.423, 16.709], [-1.868, 7.717, 18.292], [-0.128, 10.19, 18.292], [1.619, 1.557, 18.297], [0.729, 5.858, 18.28], [2.487, 8.33, 18.288], [-3.616, 5.257, 18.288], [3.351, 4.026, 18.301], [5.101, 6.505, 18.28], [-1.007, 3.41, 18.256], [-4.042, 7.4, 19.908], [5.538, 4.33, 19.89], [-0.566, 1.261, 19.883], [-1.445, 5.561, 19.89], [0.31, 8.029, 19.889], [-5.782, 4.937, 19.901], [1.163, 3.714, 19.889], [2.914, 6.185, 19.892], [-3.188, 3.11, 19.888], [-1.869, 7.703, 21.503], [-0.116, 10.184, 21.495], [1.624, 1.541, 21.491], [0.735, 5.89, 21.49], [2.486, 8.346, 21.522], [-3.614, 5.244, 21.538], [3.356, 4.012, 21.488], [5.094, 6.499, 21.477], [-1.033, 3.424, 21.492]]}, "structure_relaxed_in_r2scan": {"lattice_angstrom": [[7.841, 5.545, 0.0], [-7.841, 5.545, 0.0], [3.288, -0.792, 39.846]], "species": ["Pd", "Pd", "Pd", "Pd", "Pd", "Pd", "Pd", "Pd", "Pd", "Mg", "Mg", "Mg", "Mg", "Mg", "Mg", "Mg", "Mg", "Mg", "Pd", "Pd", "Pd", "Pd", "Pd", "Pd", "Pd", "Pd", "Pd", "Si", "Si", "Si", "Pd", "Ge", "Si", "Ge", "Ge", "Ge", "Si", "Ge", "Ge", "Ge", "Si", "Ge", "Si", "Si", "Si", "Si", "Ge", "Si", "Ge", "Si", "Ge", "Ge", "Si", "Si", "Si", "Si", "Ge", "Ge", "Ge", "Ge", "Si", "Si", "Si", "Si", "Ge", "Ge", "Ge", "Ge", "Si", "Si", "Si", "Si", "Ge", "Ge", "Ge", "Ge", "Si", "Si", "Si", "Si", "Ge", "Ge", "Ge", "Ge", "Si", "Si", "Si", "Si", "Ge", "Ge", "Ge", "Ge", "Si", "Si", "Si", "Si", "Ge", "Ge", "Ge", "Ge", "Si", "Si", "Si", "Si", "Ge", "Ge", "Ge", "Ge", "Ge", "Ge", "Si", "Si", "Ge", "Si", "Ge", "Si", "Si", "Si", "Si", "Ge", "Ge", "Ge", "Ge", "Si", "Ge", "Ge", "Ge", "Si", "Ge", "Si", "Si", "Si", "Si", "Pd", "Pd", "Pd", "Pd", "Pd", "Pd", "Pd", "Pd", "Pd", "Mg", "Mg", "Mg", "Mg", "Mg", "Mg", "Mg", "Mg", "Mg", "Pd", "Pd", "Pd", "Pd", "Pd", "Pd", "Pd", "Pd", "Pd", "Mg", "Mg", "Mg", "Mg", "Mg", "Mg", "Mg", "Mg", "Mg", "Pd", "Pd", "Pd", "Pd", "Pd", "Pd", "Pd", "Pd", "Pd", "Mg", "Mg", "Mg", "Mg", "Mg", "Mg", "Mg", "Mg", "Mg"], "cartesian_positions_angstrom": [[-2.129, 4.521, -16.73], [3.969, 7.606, -16.715], [2.24, 5.114, -16.702], [-2.966, 8.833, -16.641], [-0.338, 6.994, -16.68], [-4.73, 6.354, -16.631], [0.49, 2.605, -16.621], [6.613, 5.722, -16.595], [1.355, 9.455, -16.613], [-2.426, 6.675, -15.118], [0.054, 4.789, -15.121], [-1.78, 2.412, -15.104], [1.869, 7.239, -15.095], [2.659, 2.952, -15.066], [-4.282, 4.239, -15.027], [4.345, 5.467, -15.069], [-0.825, 9.123, -14.9], [-6.887, 6.006, -14.838], [-4.302, 6.487, -13.361], [0.277, 2.683, -13.42], [1.398, 9.108, -13.251], [-0.098, 6.708, -13.286], [6.331, 5.918, -13.326], [2.07, 4.838, -13.146], [4.624, 3.491, -13.196], [-2.096, 4.701, -13.15], [4.096, 7.946, -13.061], [-2.18, 7.119, -12.237], [2.406, 2.623, -12.14], [2.008, 7.142, -12.14], [-6.756, 5.976, -11.962], [4.177, 5.585, -12.061], [-1.629, 2.423, -11.973], [-0.732, 9.472, -11.948], [-4.475, 4.51, -11.928], [-0.014, 4.588, -11.826], [-0.095, 11.006, -9.952], [-5.735, 7.064, -9.914], [-1.997, 6.771, -9.836], [1.936, 6.904, -9.739], [-3.97, 5.435, -9.727], [-1.856, 1.525, -9.706], [4.008, 5.728, -9.686], [0.013, 5.499, -9.63], [-1.958, 8.282, -7.934], [1.953, 2.779, -7.862], [-0.009, 9.711, -7.914], [1.927, 8.331, -7.831], [3.949, 4.133, -7.89], [-1.941, 2.814, -7.74], [-3.947, 4.116, -7.767], [0.013, 4.138, -7.716], [-3.919, 5.556, -5.864], [-0.003, -0.016, -5.911], [0.008, 5.578, -5.834], [3.921, 5.522, -5.902], [1.968, 6.93, -5.882], [-1.96, 6.948, -5.911], [5.879, 6.905, -5.855], [-5.882, 6.924, -5.898], [-1.96, 8.317, -3.921], [1.96, 2.772, -3.921], [1.96, 8.317, -3.921], [-1.96, 2.772, -3.921], [-3.921, 4.158, -3.921], [0.0, 9.703, -3.921], [0.0, 4.158, -3.921], [3.921, 4.158, -3.921], [0.0, 0.0, -1.96], [3.921, 5.545, -1.96], [-3.921, 5.545, -1.96], [0.0, 5.545, -1.96], [-1.96, 6.931, -1.96], [-5.881, 6.931, -1.96], [1.96, 6.931, -1.96], [5.881, 6.931, -1.96], [1.96, 2.772, 0.0], [-1.96, 2.772, 0.0], [-1.96, 8.317, 0.0], [1.96, 8.317, 0.0], [0.0, 9.703, 0.0], [3.921, 4.158, 0.0], [-3.921, 4.158, 0.0], [0.0, 4.158, 0.0], [3.921, 5.545, 1.96], [0.0, 5.545, 1.96], [-7.841, 5.545, 1.96], [-3.921, 5.545, 1.96], [-5.881, 6.931, 1.96], [5.881, 6.931, 1.96], [-1.96, 6.931, 1.96], [1.96, 6.931, 1.96], [-1.96, 2.772, 3.921], [1.96, 8.317, 3.921], [1.96, 2.772, 3.921], [-1.96, 8.317, 3.921], [3.921, 4.158, 3.921], [0.0, 4.158, 3.921], [0.0, 9.703, 3.921], [-3.921, 4.158, 3.921], [-0.003, 5.514, 5.93], [-3.908, 5.559, 5.87], [3.921, 5.555, 5.862], [-0.012, 0.021, 5.843], [5.884, 6.962, 5.929], [1.958, 6.916, 5.867], [-5.897, 6.922, 5.884], [-1.949, 6.912, 5.855], [3.862, 4.063, 7.726], [-0.004, 9.667, 7.726], [2.013, 8.394, 7.746], [-1.958, 8.333, 7.765], [-3.863, 4.181, 7.828], [1.895, 2.74, 7.864], [0.007, 4.194, 7.987], [-1.958, 2.756, 7.971], [3.784, 5.397, 9.656], [-3.853, 5.665, 9.704], [-0.06, 10.969, 9.685], [2.087, 7.123, 9.726], [-5.958, 6.826, 9.779], [-1.899, 7.068, 9.761], [5.763, 6.715, 9.826], [0.115, 5.754, 9.88], [3.426, 4.217, 11.768], [-0.251, 9.93, 11.845], [-1.0, 3.416, 11.89], [2.424, 8.144, 11.943], [-3.815, 5.323, 12.059], [-1.758, 7.973, 12.014], [1.853, 1.443, 12.19], [0.524, 5.509, 12.209], [5.33, 6.831, 12.24], [-3.86, 7.704, 13.104], [-5.995, 4.654, 13.105], [0.401, 7.714, 13.174], [5.44, 4.626, 13.2], [1.441, 3.573, 13.234], [2.913, 6.189, 13.27], [-3.45, 3.2, 13.267], [-0.287, 1.092, 13.254], [-1.669, 5.774, 13.276], [-0.991, 3.399, 14.903], [-0.13, 10.155, 15.04], [-3.687, 5.303, 15.048], [-1.881, 7.773, 15.052], [0.73, 5.822, 15.067], [1.676, 1.53, 15.078], [3.405, 4.036, 15.08], [5.104, 6.535, 15.082], [2.425, 8.316, 15.088], [-1.458, 5.557, 16.638], [-3.181, 3.131, 16.627], [-0.546, 1.262, 16.652], [1.175, 3.7, 16.639], [5.554, 4.349, 16.677], [0.28, 8.017, 16.676], [-5.803, 4.939, 16.687], [2.913, 6.172, 16.675], [-4.038, 7.417, 16.692], [-1.874, 7.722, 18.304], [-0.128, 10.188, 18.306], [1.623, 1.562, 18.304], [0.731, 5.859, 18.291], [2.48, 8.328, 18.296], [-3.622, 5.26, 18.297], [3.354, 4.022, 18.306], [5.098, 6.505, 18.288], [-1.004, 3.408, 18.265], [-4.04, 7.402, 19.951], [5.536, 4.337, 19.924], [-0.563, 1.259, 19.914], [-1.446, 5.563, 19.917], [0.305, 8.025, 19.925], [-5.784, 4.941, 19.936], [1.166, 3.717, 19.921], [2.914, 6.181, 19.92], [-3.191, 3.112, 19.908], [-1.867, 7.71, 21.557], [-0.117, 10.181, 21.552], [1.62, 1.543, 21.546], [0.736, 5.89, 21.541], [2.482, 8.345, 21.564], [-3.615, 5.244, 21.584], [3.354, 4.012, 21.54], [5.092, 6.504, 21.525], [-1.031, 3.423, 21.538]]}}, {"contact_face": "(110)", "contact_strains_percent": [1.5, 1.5], "area_angstrom2": 43.5, "formula": "Ge25Mg18Pd19Si26", "electron_barrier_eV": 0.67, "hole_barrier_eV": 0.36, "interface_energy_J_per_m2": 0.58, "k_mesh": [6, 4, 1], "largest_force_eV_per_angstrom": 0.062, "relaxation_settled": true, "thickest_mixed_layer_angstrom": 0.1, "contact_atoms": 37, "contact_atoms_over_3.6_angstrom_from_the_semiconductors": 24, "structure_from_the_learned_potential": {"lattice_angstrom": [[0.0, 5.545, 0.0], [-7.841, 0.0, 0.0], [-2.012, 0.023, 38.525]], "species": ["Mg", "Mg", "Mg", "Pd", "Pd", "Pd", "Pd", "Pd", "Pd", "Mg", "Mg", "Mg", "Si", "Ge", "Si", "Ge", "Ge", "Ge", "Si", "Si", "Si", "Si", "Ge", "Ge", "Si", "Si", "Ge", "Ge", "Si", "Si", "Ge", "Ge", "Si", "Si", "Ge", "Ge", "Si", "Si", "Ge", "Ge", "Si", "Si", "Ge", "Ge", "Si", "Si", "Ge", "Ge", "Si", "Si", "Ge", "Ge", "Ge", "Si", "Ge", "Si", "Ge", "Si", "Ge", "Si", "Ge", "Pd", "Si", "Si", "Pd", "Mg", "Pd", "Pd", "Mg", "Mg", "Pd", "Pd", "Mg", "Mg", "Pd", "Mg", "Mg", "Mg", "Mg", "Pd", "Pd", "Pd", "Mg", "Mg", "Mg", "Pd", "Pd", "Pd"], "cartesian_positions_angstrom": [[-6.845, 0.705, -16.204], [-4.215, 2.58, -16.191], [-1.623, 4.383, -16.191], [-6.832, 3.481, -16.204], [-1.637, 1.599, -16.103], [-4.211, 5.362, -16.096], [-0.35, 5.32, -14.06], [-5.525, 1.68, -14.045], [-2.899, 3.469, -13.992], [-0.252, 2.498, -13.968], [-5.599, 4.496, -13.94], [-2.938, 0.706, -13.702], [-5.878, 2.647, -11.869], [-7.797, 4.241, -11.807], [-1.954, 2.818, -11.787], [-3.956, 4.153, -11.709], [-1.944, 1.38, -9.849], [-5.881, 1.394, -9.814], [-7.826, 5.546, -9.812], [-3.917, 5.574, -9.809], [-1.956, 2.764, -7.87], [-5.875, 2.78, -7.855], [-3.91, 4.164, -7.854], [-7.839, 4.157, -7.849], [-3.916, -0.002, -5.885], [0.001, 0.0, -5.886], [-5.876, 1.388, -5.89], [-1.957, 1.389, -5.89], [-1.96, 2.772, -3.921], [-5.881, 2.772, -3.921], [-3.921, 4.158, -3.921], [0.0, 4.158, -3.921], [0.0, 0.0, -1.96], [-3.921, 0.0, -1.96], [-1.96, 1.386, -1.96], [-5.881, 1.386, -1.96], [-5.881, 2.772, 0.0], [-1.96, 2.772, 0.0], [0.0, 4.158, 0.0], [-3.921, 4.158, 0.0], [-3.921, 0.0, 1.96], [0.0, 0.0, 1.96], [-5.881, 1.386, 1.96], [-1.96, 1.386, 1.96], [-1.96, 2.772, 3.921], [-5.881, 2.772, 3.921], [-3.921, 4.158, 3.921], [0.0, 4.158, 3.921], [-0.006, -0.002, 5.87], [-3.923, -0.003, 5.916], [-1.958, 1.375, 5.852], [-5.888, 1.386, 5.907], [-7.844, 4.205, 7.848], [-1.961, 2.73, 7.815], [-3.91, 4.132, 7.876], [-5.891, 2.802, 7.871], [-2.02, 1.291, 9.753], [-7.838, 0.074, 9.839], [-6.257, 1.871, 10.051], [-3.53, 4.974, 10.122], [-2.382, 3.063, 11.43], [-5.05, 3.568, 11.524], [-7.446, 4.096, 11.578], [-4.898, 0.649, 11.684], [-3.572, 1.786, 13.358], [-1.023, 0.747, 13.419], [-6.319, 5.267, 13.447], [-0.994, 3.526, 13.455], [-6.245, 2.48, 13.645], [-3.623, 4.524, 13.642], [-7.569, 1.602, 15.732], [-2.292, 5.394, 15.734], [-4.918, 0.744, 15.743], [-2.314, 2.597, 15.748], [-4.928, 3.516, 15.798], [-7.554, 4.398, 15.77], [-1.009, 0.728, 17.965], [-6.247, 2.563, 17.945], [-3.61, 4.441, 17.946], [-1.012, 3.496, 17.975], [-6.232, 5.344, 17.953], [-3.621, 1.662, 17.955], [-7.528, 4.442, 20.167], [-4.931, 0.729, 20.168], [-2.332, 2.562, 20.173], [-7.537, 1.662, 20.15], [-4.93, 3.501, 20.133], [-2.322, 5.341, 20.148]]}, "structure_relaxed_in_r2scan": {"lattice_angstrom": [[0.0, 5.545, 0.0], [-7.841, 0.0, 0.0], [-2.016, 0.019, 38.484]], "species": ["Mg", "Mg", "Mg", "Pd", "Pd", "Pd", "Pd", "Pd", "Pd", "Mg", "Mg", "Mg", "Si", "Ge", "Si", "Ge", "Ge", "Ge", "Si", "Si", "Si", "Si", "Ge", "Ge", "Si", "Si", "Ge", "Ge", "Si", "Si", "Ge", "Ge", "Si", "Si", "Ge", "Ge", "Si", "Si", "Ge", "Ge", "Si", "Si", "Ge", "Ge", "Si", "Si", "Ge", "Ge", "Si", "Si", "Ge", "Ge", "Ge", "Si", "Ge", "Si", "Ge", "Si", "Ge", "Si", "Ge", "Pd", "Si", "Si", "Pd", "Mg", "Pd", "Pd", "Mg", "Mg", "Pd", "Pd", "Mg", "Mg", "Pd", "Mg", "Mg", "Mg", "Mg", "Pd", "Pd", "Pd", "Mg", "Mg", "Mg", "Pd", "Pd", "Pd"], "cartesian_positions_angstrom": [[-6.837, 0.71, -16.186], [-4.208, 2.581, -16.162], [-1.627, 4.375, -16.168], [-6.827, 3.482, -16.195], [-1.63, 1.602, -16.108], [-4.21, 5.354, -16.1], [-0.337, 5.316, -14.048], [-5.518, 1.665, -14.008], [-2.889, 3.452, -13.967], [-0.254, 2.487, -13.976], [-5.587, 4.485, -13.962], [-2.925, 0.693, -13.732], [-5.873, 2.67, -11.857], [-7.825, 4.22, -11.807], [-1.973, 2.803, -11.752], [-3.952, 4.167, -11.697], [-1.958, 1.375, -9.825], [-5.894, 1.4, -9.817], [-7.834, 5.543, -9.813], [-3.927, 5.581, -9.79], [-1.959, 2.772, -7.864], [-5.881, 2.783, -7.856], [-3.919, 4.164, -7.852], [-7.845, 4.16, -7.85], [-3.918, -0.001, -5.883], [-0.0, 0.002, -5.886], [-5.879, 1.391, -5.891], [-1.96, 1.394, -5.889], [-1.96, 2.772, -3.921], [-5.881, 2.772, -3.921], [-3.921, 4.158, -3.921], [0.0, 4.158, -3.921], [0.0, 0.0, -1.96], [-3.921, 0.0, -1.96], [-1.96, 1.386, -1.96], [-5.881, 1.386, -1.96], [-5.881, 2.772, 0.0], [-1.96, 2.772, 0.0], [0.0, 4.158, 0.0], [-3.921, 4.158, 0.0], [-3.921, 0.0, 1.96], [0.0, 0.0, 1.96], [-5.881, 1.386, 1.96], [-1.96, 1.386, 1.96], [-1.96, 2.772, 3.921], [-5.881, 2.772, 3.921], [-3.921, 4.158, 3.921], [0.0, 4.158, 3.921], [-0.006, 0.005, 5.862], [-3.923, -0.002, 5.913], [-1.96, 1.378, 5.853], [-5.889, 1.391, 5.914], [-7.849, 4.212, 7.841], [-1.958, 2.723, 7.822], [-3.92, 4.13, 7.87], [-5.894, 2.796, 7.881], [-2.019, 1.277, 9.769], [-7.815, 0.061, 9.838], [-6.357, 1.945, 10.097], [-3.52, 4.984, 10.1], [-2.364, 3.077, 11.402], [-4.991, 3.615, 11.554], [-7.436, 3.972, 11.483], [-4.911, 0.678, 11.673], [-3.588, 1.758, 13.395], [-1.022, 0.742, 13.435], [-6.32, 5.266, 13.448], [-0.977, 3.518, 13.422], [-6.234, 2.493, 13.646], [-3.614, 4.514, 13.646], [-7.557, 1.587, 15.722], [-2.3, 5.407, 15.731], [-4.92, 0.738, 15.732], [-2.303, 2.6, 15.74], [-4.926, 3.511, 15.803], [-7.562, 4.395, 15.756], [-1.008, 0.727, 17.966], [-6.262, 2.554, 17.937], [-3.595, 4.448, 17.941], [-1.01, 3.497, 17.951], [-6.224, 5.331, 17.937], [-3.63, 1.672, 17.943], [-7.531, 4.44, 20.146], [-4.932, 0.726, 20.148], [-2.328, 2.562, 20.152], [-7.53, 1.663, 20.138], [-4.931, 3.499, 20.1], [-2.331, 5.338, 20.14]]}}, {"contact_face": "(210)", "contact_strains_percent": [1.5, -3.7], "area_angstrom2": 65.2, "formula": "Ge39Mg25Pd27Si38", "electron_barrier_eV": 0.78, "hole_barrier_eV": 0.25, "interface_energy_J_per_m2": 0.62, "rough_electron_barriers_at_the_semiconductors_upper_and_lower_faces_from_the_field_in_its_middle_eV": [0.72, 0.84], "k_mesh": [4, 4, 1], "largest_force_eV_per_angstrom": 0.05, "relaxation_settled": true, "thickest_mixed_layer_angstrom": 1.7, "contact_atoms": 52, "contact_atoms_over_3.6_angstrom_from_the_semiconductors": 27, "structure_from_the_learned_potential": {"lattice_angstrom": [[3.921, 5.545, 0.0], [-7.841, 5.545, 0.0], [-1.522, -1.725, 37.601]], "species": ["Mg", "Mg", "Mg", "Pd", "Pd", "Pd", "Mg", "Mg", "Mg", "Pd", "Pd", "Si", "Pd", "Mg", "Mg", "Si", "Ge", "Ge", "Ge", "Ge", "Ge", "Ge", "Si", "Si", "Si", "Ge", "Si", "Si", "Ge", "Ge", "Ge", "Si", "Si", "Si", "Si", "Ge", "Ge", "Ge", "Si", "Si", "Si", "Ge", "Ge", "Ge", "Si", "Si", "Si", "Ge", "Ge", "Ge", "Si", "Si", "Si", "Ge", "Ge", "Ge", "Si", "Si", "Si", "Ge", "Ge", "Ge", "Si", "Si", "Si", "Ge", "Ge", "Ge", "Si", "Si", "Si", "Ge", "Ge", "Ge", "Ge", "Ge", "Si", "Si", "Si", "Ge", "Si", "Ge", "Si", "Ge", "Ge", "Si", "Si", "Pd", "Si", "Ge", "Si", "Pd", "Pd", "Mg", "Mg", "Ge", "Pd", "Pd", "Pd", "Mg", "Mg", "Mg", "Pd", "Pd", "Pd", "Mg", "Mg", "Mg", "Pd", "Pd", "Pd", "Mg", "Mg", "Mg", "Pd", "Pd", "Pd", "Mg", "Mg", "Mg", "Pd", "Pd", "Pd", "Mg", "Mg", "Mg", "Pd", "Pd", "Pd"], "cartesian_positions_angstrom": [[-1.099, 2.672, -16.009], [-3.716, 4.611, -15.975], [-6.344, 6.414, -15.93], [-1.209, 5.341, -15.256], [-3.878, 7.227, -15.246], [1.443, 3.407, -15.228], [-3.908, 9.79, -14.536], [-1.291, 7.994, -14.518], [1.254, 6.06, -14.51], [-5.289, 5.076, -13.817], [-2.596, 3.301, -13.749], [-0.235, 3.821, -13.571], [-0.243, 1.366, -13.533], [-2.801, 5.908, -13.125], [-5.58, 7.714, -12.74], [-2.205, 1.749, -12.028], [-2.45, 8.342, -11.925], [-4.291, 10.331, -11.905], [-4.155, 3.892, -11.787], [0.902, 4.904, -11.771], [-5.82, 7.014, -10.042], [-2.065, 6.876, -9.85], [-3.994, 5.426, -9.852], [-7.78, 5.666, -9.725], [0.026, 5.64, -9.692], [-1.919, 1.465, -9.64], [-5.845, 8.268, -7.953], [-1.995, 8.258, -7.862], [-3.914, 9.691, -7.862], [-3.973, 4.135, -7.834], [0.056, 4.158, -7.817], [-1.951, 2.879, -7.775], [-3.949, 5.54, -5.886], [-7.828, 5.537, -5.897], [0.021, 5.554, -5.872], [-1.968, 6.908, -5.879], [-5.882, 6.954, -5.916], [1.98, 6.941, -5.879], [-1.96, 8.317, -3.921], [-5.881, 8.317, -3.921], [-1.96, 2.772, -3.921], [-3.921, 4.158, -3.921], [-3.921, 9.703, -3.921], [0.0, 4.158, -3.921], [-3.921, 5.545, -1.96], [0.0, 0.0, -1.96], [0.0, 5.545, -1.96], [-1.96, 6.931, -1.96], [-5.881, 6.931, -1.96], [1.96, 6.931, -1.96], [-1.96, 8.317, 0.0], [-5.881, 8.317, 0.0], [-1.96, 2.772, 0.0], [-3.921, 4.158, 0.0], [-3.921, 9.703, 0.0], [0.0, 4.158, 0.0], [-3.921, 5.545, 1.96], [-7.841, 5.545, 1.96], [0.0, 5.545, 1.96], [-1.96, 6.931, 1.96], [-5.881, 6.931, 1.96], [1.96, 6.931, 1.96], [-1.96, 8.317, 3.921], [1.96, 2.772, 3.921], [-1.96, 2.772, 3.921], [-3.921, 4.158, 3.921], [-3.921, 9.703, 3.921], [0.0, 4.158, 3.921], [-3.939, 5.518, 5.867], [-7.824, 5.558, 5.921], [-0.012, 5.559, 5.863], [-1.997, 6.922, 5.878], [-5.856, 6.948, 5.892], [1.963, 6.933, 5.914], [0.01, 4.093, 7.75], [-3.991, 4.078, 7.78], [-5.816, 8.388, 7.83], [-2.047, 8.277, 7.861], [-1.972, 2.767, 7.901], [-3.89, 9.824, 7.973], [0.045, 5.518, 9.624], [-2.045, 6.672, 9.656], [-4.077, 5.454, 9.698], [-5.807, 7.147, 9.855], [-2.01, 1.469, 9.947], [-7.728, 5.66, 10.072], [-4.515, 4.008, 11.482], [-3.054, 9.621, 11.764], [-5.236, 8.676, 11.786], [0.213, 4.825, 11.888], [-2.013, 7.486, 11.87], [0.433, 7.408, 11.988], [2.633, 5.67, 12.178], [-6.451, 6.458, 12.928], [-1.315, 2.922, 12.992], [-3.776, 4.978, 13.481], [-3.89, 7.482, 13.51], [-1.443, 5.8, 13.546], [1.296, 3.524, 13.74], [-4.081, 10.042, 14.468], [1.161, 6.317, 14.467], [-1.391, 8.314, 14.499], [-0.25, 1.546, 15.17], [-2.811, 3.45, 15.242], [-5.49, 5.33, 15.282], [-0.371, 4.186, 15.915], [-2.937, 6.1, 15.959], [-5.573, 7.876, 15.942], [2.109, 4.922, 16.624], [-0.45, 6.808, 16.64], [-3.085, 8.68, 16.644], [-1.884, 1.986, 17.356], [-4.505, 3.866, 17.368], [-7.165, 5.72, 17.365], [0.586, 2.766, 18.081], [-2.012, 4.606, 18.091], [-4.637, 6.466, 18.082], [0.468, 5.366, 18.789], [-2.138, 7.214, 18.784], [-4.764, 9.059, 18.782], [2.966, 6.101, 19.487], [0.351, 7.975, 19.486], [-2.277, 9.811, 19.469], [-1.07, 3.167, 20.22], [-3.705, 5.05, 20.218], [-6.293, 6.859, 20.19], [1.41, 3.898, 20.928], [-1.204, 5.79, 20.958], [-3.809, 7.652, 20.93]]}, "structure_relaxed_in_r2scan": {"lattice_angstrom": [[3.921, 5.545, 0.0], [-7.841, 5.545, 0.0], [-1.492, -1.697, 37.599]], "species": ["Mg", "Mg", "Mg", "Pd", "Pd", "Pd", "Mg", "Mg", "Mg", "Pd", "Pd", "Si", "Pd", "Mg", "Mg", "Si", "Ge", "Ge", "Ge", "Ge", "Ge", "Ge", "Si", "Si", "Si", "Ge", "Si", "Si", "Ge", "Ge", "Ge", "Si", "Si", "Si", "Si", "Ge", "Ge", "Ge", "Si", "Si", "Si", "Ge", "Ge", "Ge", "Si", "Si", "Si", "Ge", "Ge", "Ge", "Si", "Si", "Si", "Ge", "Ge", "Ge", "Si", "Si", "Si", "Ge", "Ge", "Ge", "Si", "Si", "Si", "Ge", "Ge", "Ge", "Si", "Si", "Si", "Ge", "Ge", "Ge", "Ge", "Ge", "Si", "Si", "Si", "Ge", "Si", "Ge", "Si", "Ge", "Ge", "Si", "Si", "Pd", "Si", "Ge", "Si", "Pd", "Pd", "Mg", "Mg", "Ge", "Pd", "Pd", "Pd", "Mg", "Mg", "Mg", "Pd", "Pd", "Pd", "Mg", "Mg", "Mg", "Pd", "Pd", "Pd", "Mg", "Mg", "Mg", "Pd", "Pd", "Pd", "Mg", "Mg", "Mg", "Pd", "Pd", "Pd", "Mg", "Mg", "Mg", "Pd", "Pd", "Pd"], "cartesian_positions_angstrom": [[-1.09, 2.676, -15.984], [-3.732, 4.62, -15.936], [-6.36, 6.434, -15.894], [-1.2, 5.359, -15.261], [-3.89, 7.264, -15.237], [1.454, 3.438, -15.213], [-3.92, 9.824, -14.516], [-1.303, 8.006, -14.47], [1.265, 6.084, -14.508], [-5.297, 5.116, -13.79], [-2.619, 3.278, -13.781], [-0.272, 3.846, -13.576], [-0.215, 1.419, -13.5], [-2.787, 5.881, -13.104], [-5.575, 7.736, -12.694], [-2.23, 1.758, -12.025], [-2.458, 8.3, -11.846], [-4.27, 10.311, -11.912], [-4.172, 3.864, -11.776], [0.906, 4.869, -11.782], [-5.825, 7.01, -10.037], [-2.068, 6.849, -9.801], [-4.004, 5.418, -9.824], [-7.791, 5.663, -9.729], [0.033, 5.623, -9.69], [-1.929, 1.47, -9.639], [-5.847, 8.267, -7.947], [-1.998, 8.262, -7.834], [-3.919, 9.693, -7.859], [-3.975, 4.129, -7.817], [0.046, 4.15, -7.809], [-1.959, 2.876, -7.761], [-3.954, 5.542, -5.878], [-7.83, 5.538, -5.893], [0.019, 5.55, -5.872], [-1.971, 6.9, -5.87], [-5.887, 6.957, -5.913], [1.978, 6.935, -5.876], [-1.96, 8.317, -3.921], [-5.881, 8.317, -3.921], [-1.96, 2.772, -3.921], [-3.921, 4.158, -3.921], [-3.921, 9.703, -3.921], [0.0, 4.158, -3.921], [-3.921, 5.545, -1.96], [0.0, 0.0, -1.96], [0.0, 5.545, -1.96], [-1.96, 6.931, -1.96], [-5.881, 6.931, -1.96], [1.96, 6.931, -1.96], [-1.96, 8.317, 0.0], [-5.881, 8.317, 0.0], [-1.96, 2.772, 0.0], [-3.921, 4.158, 0.0], [-3.921, 9.703, 0.0], [0.0, 4.158, 0.0], [-3.921, 5.545, 1.96], [-7.841, 5.545, 1.96], [0.0, 5.545, 1.96], [-1.96, 6.931, 1.96], [-5.881, 6.931, 1.96], [1.96, 6.931, 1.96], [-1.96, 8.317, 3.921], [1.96, 2.772, 3.921], [-1.96, 2.772, 3.921], [-3.921, 4.158, 3.921], [-3.921, 9.703, 3.921], [0.0, 4.158, 3.921], [-3.936, 5.524, 5.855], [-7.819, 5.567, 5.917], [-0.009, 5.562, 5.859], [-1.993, 6.923, 5.874], [-5.85, 6.951, 5.884], [1.964, 6.936, 5.911], [0.015, 4.097, 7.734], [-3.988, 4.096, 7.77], [-5.81, 8.401, 7.808], [-2.035, 8.284, 7.848], [-1.97, 2.786, 7.883], [-3.88, 9.835, 7.969], [0.06, 5.512, 9.618], [-2.024, 6.686, 9.651], [-4.066, 5.473, 9.694], [-5.807, 7.158, 9.838], [-1.993, 1.466, 9.914], [-7.728, 5.681, 10.064], [-4.521, 4.007, 11.468], [-3.069, 9.605, 11.751], [-5.267, 8.659, 11.777], [0.213, 4.798, 11.891], [-1.992, 7.491, 11.876], [0.445, 7.409, 11.95], [2.625, 5.645, 12.187], [-6.467, 6.44, 12.928], [-1.319, 2.904, 12.989], [-3.764, 4.927, 13.479], [-3.906, 7.454, 13.465], [-1.445, 5.794, 13.52], [1.292, 3.502, 13.752], [-4.085, 10.001, 14.438], [1.138, 6.304, 14.434], [-1.409, 8.279, 14.505], [-0.264, 1.512, 15.16], [-2.84, 3.413, 15.257], [-5.504, 5.286, 15.27], [-0.397, 4.178, 15.87], [-2.947, 6.084, 15.928], [-5.569, 7.841, 15.909], [2.095, 4.903, 16.596], [-0.459, 6.786, 16.642], [-3.101, 8.671, 16.642], [-1.892, 1.982, 17.353], [-4.504, 3.866, 17.377], [-7.163, 5.71, 17.36], [0.586, 2.763, 18.051], [-2.005, 4.614, 18.096], [-4.629, 6.472, 18.075], [0.466, 5.372, 18.795], [-2.135, 7.224, 18.787], [-4.754, 9.061, 18.784], [2.967, 6.1, 19.486], [0.358, 7.984, 19.507], [-2.269, 9.821, 19.489], [-1.052, 3.179, 20.218], [-3.688, 5.071, 20.228], [-6.29, 6.873, 20.185], [1.436, 3.921, 20.921], [-1.188, 5.832, 20.973], [-3.798, 7.678, 20.955]]}}, {"contact_face": "(100)", "contact_strains_percent": [1.5, -4.3], "area_angstrom2": 87.0, "formula": "Ge54Mg36Pd47Si57", "electron_barrier_eV": 0.71, "hole_barrier_eV": 0.32, "interface_energy_J_per_m2": 0.63, "k_mesh": [4, 2, 1], "largest_force_eV_per_angstrom": 0.068, "relaxation_settled": true, "thickest_mixed_layer_angstrom": 0.8, "contact_atoms": 83, "contact_atoms_over_3.6_angstrom_from_the_semiconductors": 48, "structure_from_the_learned_potential": {"lattice_angstrom": [[3.921, 5.545, 0.0], [-11.762, 5.545, 0.0], [-3.82, 2.712, 41.813]], "species": ["Pd", "Pd", "Pd", "Pd", "Pd", "Pd", "Pd", "Pd", "Pd", "Mg", "Mg", "Mg", "Mg", "Mg", "Mg", "Mg", "Mg", "Mg", "Pd", "Pd", "Pd", "Pd", "Pd", "Pd", "Pd", "Ge", "Si", "Si", "Si", "Ge", "Pd", "Pd", "Si", "Si", "Ge", "Si", "Ge", "Si", "Si", "Ge", "Ge", "Si", "Ge", "Si", "Ge", "Ge", "Si", "Ge", "Si", "Si", "Ge", "Si", "Si", "Ge", "Si", "Ge", "Ge", "Ge", "Si", "Si", "Si", "Si", "Si", "Ge", "Ge", "Ge", "Ge", "Si", "Si", "Si", "Si", "Ge", "Ge", "Ge", "Ge", "Si", "Si", "Si", "Si", "Ge", "Ge", "Ge", "Ge", "Si", "Si", "Si", "Si", "Ge", "Ge", "Ge", "Ge", "Si", "Si", "Si", "Si", "Ge", "Ge", "Ge", "Ge", "Si", "Si", "Si", "Si", "Ge", "Ge", "Ge", "Ge", "Si", "Si", "Si", "Si", "Ge", "Ge", "Ge", "Ge", "Si", "Si", "Si", "Ge", "Ge", "Ge", "Si", "Ge", "Ge", "Ge", "Si", "Si", "Ge", "Ge", "Si", "Si", "Ge", "Pd", "Ge", "Pd", "Si", "Si", "Ge", "Pd", "Si", "Pd", "Si", "Pd", "Pd", "Pd", "Pd", "Pd", "Pd", "Pd", "Mg", "Mg", "Mg", "Mg", "Mg", "Mg", "Mg", "Mg", "Mg", "Pd", "Pd", "Pd", "Pd", "Pd", "Pd", "Pd", "Pd", "Pd", "Mg", "Mg", "Mg", "Mg", "Mg", "Mg", "Mg", "Mg", "Mg", "Pd", "Pd", "Pd", "Pd", "Pd", "Pd", "Pd", "Pd", "Pd", "Mg", "Mg", "Mg", "Mg", "Mg", "Mg", "Mg", "Mg", "Mg"], "cartesian_positions_angstrom": [[-0.816, 1.02, -18.757], [-3.436, 4.792, -18.713], [-9.09, 9.091, -18.731], [-6.033, 8.466, -18.713], [-9.5, 6.007, -18.712], [-6.441, 5.408, -18.684], [-3.024, 7.769, -18.658], [-0.366, 4.147, -18.623], [-0.001, 7.128, -18.576], [-2.099, 2.82, -17.197], [-7.359, 10.356, -17.155], [0.949, 2.243, -17.146], [-5.193, 3.518, -17.155], [-8.212, 4.191, -17.106], [-7.746, 7.265, -17.043], [-4.778, 6.654, -16.98], [1.463, 5.383, -16.95], [-1.832, 5.86, -16.846], [-9.033, 9.012, -15.434], [-0.024, 7.201, -15.438], [-0.134, 3.96, -15.408], [-9.474, 6.053, -15.364], [-6.185, 8.839, -15.293], [-6.443, 5.361, -15.218], [-3.376, 8.043, -15.114], [-2.423, 3.57, -14.608], [-5.16, 3.519, -14.414], [-7.673, 10.614, -14.198], [-8.315, 4.472, -14.066], [1.022, 2.126, -14.003], [-3.864, 5.463, -13.943], [-1.463, 1.409, -13.873], [-5.49, 7.152, -13.851], [0.454, 5.552, -13.708], [-1.798, 6.75, -13.425], [-1.869, 2.777, -11.919], [-7.79, 9.644, -11.928], [1.911, 2.828, -11.84], [-5.906, 8.152, -11.751], [-3.836, 4.207, -11.759], [-7.904, 4.03, -11.73], [-5.814, 2.83, -11.656], [0.035, 4.285, -11.663], [-7.843, 11.048, -9.937], [-9.826, 6.925, -9.902], [-1.902, 1.43, -9.884], [-7.89, 5.511, -9.845], [-5.903, 6.841, -9.779], [-3.881, 5.564, -9.782], [0.036, 5.639, -9.738], [-1.94, 6.975, -9.708], [-9.803, 8.3, -7.898], [-1.915, 2.777, -7.88], [-7.845, 9.701, -7.915], [-5.904, 8.287, -7.856], [-7.877, 4.151, -7.852], [0.031, 4.182, -7.833], [-3.886, 4.155, -7.836], [-5.884, 2.818, -7.788], [-7.858, 5.542, -5.889], [-3.912, 5.549, -5.88], [0.001, -0.015, -5.916], [0.017, 5.555, -5.871], [-5.888, 6.922, -5.88], [-1.951, 6.934, -5.865], [-9.806, 6.938, -5.904], [-1.942, 1.396, -5.9], [-5.881, 8.317, -3.921], [-5.881, 2.772, -3.921], [1.96, 2.772, -3.921], [-1.96, 2.772, -3.921], [-7.841, 4.158, -3.921], [-3.921, 4.158, -3.921], [-7.841, 9.703, -3.921], [0.0, 4.158, -3.921], [-7.841, 5.545, -1.96], [-3.921, 5.545, -1.96], [0.0, 0.0, -1.96], [0.0, 5.545, -1.96], [-5.881, 6.931, -1.96], [-1.96, 6.931, -1.96], [-9.802, 6.931, -1.96], [-1.96, 1.386, -1.96], [-5.881, 8.317, 0.0], [-5.881, 2.772, 0.0], [1.96, 2.772, 0.0], [-1.96, 2.772, 0.0], [-7.841, 4.158, 0.0], [-3.921, 4.158, 0.0], [-7.841, 9.703, 0.0], [0.0, 4.158, 0.0], [-7.841, 5.545, 1.96], [-3.921, 5.545, 1.96], [0.0, 0.0, 1.96], [0.0, 5.545, 1.96], [-5.881, 6.931, 1.96], [-1.96, 6.931, 1.96], [-9.802, 6.931, 1.96], [-1.96, 1.386, 1.96], [-5.881, 8.317, 3.921], [-5.881, 2.772, 3.921], [1.96, 2.772, 3.921], [-1.96, 2.772, 3.921], [-7.841, 4.158, 3.921], [-3.921, 4.158, 3.921], [-7.841, 9.703, 3.921], [0.0, 4.158, 3.921], [-7.844, 5.524, 5.924], [-3.909, 5.545, 5.896], [-0.008, -0.004, 5.907], [-0.014, 5.532, 5.885], [-5.885, 6.922, 5.874], [-1.956, 6.94, 5.879], [-9.799, 6.917, 5.851], [-1.972, 1.378, 5.903], [-5.876, 2.809, 7.818], [-5.886, 8.337, 7.809], [1.959, 2.773, 7.782], [-0.027, 4.126, 7.835], [-3.891, 4.144, 7.86], [-7.853, 9.708, 7.89], [-1.97, 2.732, 7.902], [-7.841, 4.161, 7.93], [-9.753, 6.843, 9.639], [-5.902, 6.892, 9.696], [-0.089, 5.524, 9.783], [-3.882, 5.575, 9.791], [-1.983, 7.06, 9.799], [-2.033, 1.324, 9.855], [-7.813, 10.996, 9.968], [-7.81, 5.41, 10.023], [-9.35, 8.522, 11.412], [-0.314, 1.431, 11.826], [0.188, 4.224, 11.804], [-5.828, 5.294, 11.814], [-5.834, 7.915, 11.853], [-2.344, 8.351, 11.888], [-3.17, 5.055, 12.053], [-7.357, 9.779, 12.025], [-2.837, 1.76, 12.209], [-8.351, 4.274, 12.147], [-9.917, 6.015, 12.742], [-1.103, 6.236, 13.06], [-7.768, 7.203, 13.119], [-3.979, 7.118, 13.174], [-4.394, 3.35, 13.253], [-1.566, 3.452, 13.311], [1.753, 5.41, 13.452], [1.38, 2.61, 13.711], [-6.01, 5.59, 14.694], [-5.492, 8.784, 14.763], [-0.347, 1.25, 15.0], [-8.424, 9.306, 14.991], [-2.936, 5.059, 15.014], [-2.404, 8.078, 15.013], [-3.289, 1.847, 15.102], [0.071, 4.453, 15.181], [-8.997, 6.263, 15.277], [-4.26, 6.878, 16.516], [-4.668, 3.791, 16.596], [-7.137, 7.485, 16.597], [1.427, 2.573, 16.668], [1.941, 5.578, 16.678], [-7.666, 4.364, 16.613], [-1.622, 3.173, 16.694], [-6.792, 10.492, 16.714], [-1.194, 6.25, 16.723], [-2.946, 5.013, 18.26], [-3.342, 1.928, 18.276], [0.148, 4.401, 18.305], [-5.943, 5.616, 18.215], [-2.495, 8.081, 18.249], [-8.955, 6.244, 18.273], [-5.476, 8.698, 18.265], [-0.267, 1.304, 18.265], [-8.537, 9.276, 18.277], [-1.177, 6.245, 19.888], [-1.588, 3.158, 19.883], [1.921, 5.623, 19.876], [-4.23, 6.841, 19.89], [-4.668, 3.775, 19.872], [-7.227, 7.448, 19.891], [-7.678, 4.391, 19.903], [1.472, 2.529, 19.879], [-6.792, 10.542, 19.887], [-2.909, 5.01, 21.491], [-3.315, 1.92, 21.472], [0.165, 4.399, 21.491], [-5.968, 5.61, 21.546], [-2.49, 8.077, 21.504], [-8.991, 6.211, 21.534], [-5.498, 8.691, 21.516], [-0.249, 1.305, 21.512], [-8.553, 9.316, 21.481]]}, "structure_relaxed_in_r2scan": {"lattice_angstrom": [[3.921, 5.545, 0.0], [-11.762, 5.545, 0.0], [-3.821, 2.709, 41.812]], "species": ["Pd", "Pd", "Pd", "Pd", "Pd", "Pd", "Pd", "Pd", "Pd", "Mg", "Mg", "Mg", "Mg", "Mg", "Mg", "Mg", "Mg", "Mg", "Pd", "Pd", "Pd", "Pd", "Pd", "Pd", "Pd", "Ge", "Si", "Si", "Si", "Ge", "Pd", "Pd", "Si", "Si", "Ge", "Si", "Ge", "Si", "Si", "Ge", "Ge", "Si", "Ge", "Si", "Ge", "Ge", "Si", "Ge", "Si", "Si", "Ge", "Si", "Si", "Ge", "Si", "Ge", "Ge", "Ge", "Si", "Si", "Si", "Si", "Si", "Ge", "Ge", "Ge", "Ge", "Si", "Si", "Si", "Si", "Ge", "Ge", "Ge", "Ge", "Si", "Si", "Si", "Si", "Ge", "Ge", "Ge", "Ge", "Si", "Si", "Si", "Si", "Ge", "Ge", "Ge", "Ge", "Si", "Si", "Si", "Si", "Ge", "Ge", "Ge", "Ge", "Si", "Si", "Si", "Si", "Ge", "Ge", "Ge", "Ge", "Si", "Si", "Si", "Si", "Ge", "Ge", "Ge", "Ge", "Si", "Si", "Si", "Ge", "Ge", "Ge", "Si", "Ge", "Ge", "Ge", "Si", "Si", "Ge", "Ge", "Si", "Si", "Ge", "Pd", "Ge", "Pd", "Si", "Si", "Ge", "Pd", "Si", "Pd", "Si", "Pd", "Pd", "Pd", "Pd", "Pd", "Pd", "Pd", "Mg", "Mg", "Mg", "Mg", "Mg", "Mg", "Mg", "Mg", "Mg", "Pd", "Pd", "Pd", "Pd", "Pd", "Pd", "Pd", "Pd", "Pd", "Mg", "Mg", "Mg", "Mg", "Mg", "Mg", "Mg", "Mg", "Mg", "Pd", "Pd", "Pd", "Pd", "Pd", "Pd", "Pd", "Pd", "Pd", "Mg", "Mg", "Mg", "Mg", "Mg", "Mg", "Mg", "Mg", "Mg"], "cartesian_positions_angstrom": [[-0.816, 1.018, -18.758], [-3.443, 4.796, -18.732], [-9.1, 9.096, -18.71], [-6.039, 8.468, -18.696], [-9.501, 6.0, -18.686], [-6.448, 5.408, -18.683], [-3.015, 7.783, -18.649], [-0.376, 4.145, -18.635], [-0.008, 7.14, -18.586], [-2.105, 2.814, -17.181], [-7.363, 10.357, -17.12], [0.948, 2.246, -17.107], [-5.177, 3.52, -17.131], [-8.2, 4.186, -17.08], [-7.764, 7.272, -17.003], [-4.772, 6.646, -16.992], [1.431, 5.384, -16.943], [-1.8, 5.868, -16.886], [-9.048, 9.08, -15.386], [-0.068, 7.2, -15.391], [-0.155, 3.953, -15.389], [-9.457, 6.007, -15.37], [-6.18, 8.788, -15.286], [-6.438, 5.423, -15.232], [-3.394, 8.003, -15.097], [-2.441, 3.551, -14.612], [-5.211, 3.517, -14.417], [-7.625, 10.638, -14.194], [-8.279, 4.461, -14.079], [1.022, 2.072, -14.012], [-3.896, 5.423, -13.881], [-1.476, 1.41, -13.841], [-5.468, 7.145, -13.804], [0.463, 5.553, -13.697], [-1.814, 6.731, -13.416], [-1.865, 2.776, -11.88], [-7.786, 9.652, -11.936], [1.919, 2.81, -11.846], [-5.899, 8.165, -11.721], [-3.829, 4.172, -11.686], [-7.89, 4.055, -11.718], [-5.815, 2.833, -11.645], [0.04, 4.275, -11.664], [-7.84, 11.042, -9.924], [-9.828, 6.926, -9.892], [-1.899, 1.422, -9.861], [-7.89, 5.518, -9.818], [-5.904, 6.844, -9.757], [-3.884, 5.573, -9.755], [0.034, 5.637, -9.73], [-1.944, 6.971, -9.706], [-9.802, 8.302, -7.899], [-1.921, 2.778, -7.869], [-7.842, 9.701, -7.908], [-5.902, 8.288, -7.844], [-7.876, 4.149, -7.844], [0.028, 4.179, -7.83], [-3.892, 4.148, -7.828], [-5.886, 2.81, -7.785], [-7.86, 5.541, -5.886], [-3.915, 5.549, -5.878], [0.003, -0.017, -5.912], [0.016, 5.552, -5.872], [-5.892, 6.922, -5.877], [-1.953, 6.932, -5.863], [-9.808, 6.942, -5.904], [-1.941, 1.394, -5.895], [-5.881, 8.317, -3.921], [-5.881, 2.772, -3.921], [1.96, 2.772, -3.921], [-1.96, 2.772, -3.921], [-7.841, 4.158, -3.921], [-3.921, 4.158, -3.921], [-7.841, 9.703, -3.921], [0.0, 4.158, -3.921], [-7.841, 5.545, -1.96], [-3.921, 5.545, -1.96], [0.0, 0.0, -1.96], [0.0, 5.545, -1.96], [-5.881, 6.931, -1.96], [-1.96, 6.931, -1.96], [-9.802, 6.931, -1.96], [-1.96, 1.386, -1.96], [-5.881, 8.317, 0.0], [-5.881, 2.772, 0.0], [1.96, 2.772, 0.0], [-1.96, 2.772, 0.0], [-7.841, 4.158, 0.0], [-3.921, 4.158, 0.0], [-7.841, 9.703, 0.0], [0.0, 4.158, 0.0], [-7.841, 5.545, 1.96], [-3.921, 5.545, 1.96], [0.0, 0.0, 1.96], [0.0, 5.545, 1.96], [-5.881, 6.931, 1.96], [-1.96, 6.931, 1.96], [-9.802, 6.931, 1.96], [-1.96, 1.386, 1.96], [-5.881, 8.317, 3.921], [-5.881, 2.772, 3.921], [1.96, 2.772, 3.921], [-1.96, 2.772, 3.921], [-7.841, 4.158, 3.921], [-3.921, 4.158, 3.921], [-7.841, 9.703, 3.921], [0.0, 4.158, 3.921], [-7.847, 5.532, 5.915], [-3.911, 5.552, 5.89], [-0.005, 0.004, 5.898], [-0.02, 5.53, 5.874], [-5.885, 6.922, 5.87], [-1.956, 6.941, 5.872], [-9.798, 6.926, 5.853], [-1.978, 1.371, 5.897], [-5.866, 2.806, 7.802], [-5.87, 8.332, 7.802], [1.958, 2.797, 7.772], [-0.043, 4.123, 7.813], [-3.898, 4.161, 7.854], [-7.842, 9.714, 7.878], [-1.986, 2.735, 7.879], [-7.83, 4.164, 7.914], [-9.755, 6.846, 9.617], [-5.911, 6.91, 9.721], [-0.1, 5.508, 9.759], [-3.862, 5.58, 9.791], [-1.981, 7.078, 9.807], [-2.058, 1.315, 9.836], [-7.822, 11.006, 9.932], [-7.823, 5.418, 10.0], [-9.345, 8.568, 11.401], [-0.31, 1.43, 11.789], [0.179, 4.203, 11.776], [-5.813, 5.291, 11.816], [-5.851, 7.928, 11.886], [-2.338, 8.359, 11.89], [-3.17, 5.032, 12.077], [-7.351, 9.813, 12.048], [-2.838, 1.77, 12.213], [-8.329, 4.257, 12.112], [-9.866, 6.073, 12.639], [-1.064, 6.198, 13.039], [-7.769, 7.247, 13.166], [-3.976, 7.124, 13.145], [-4.394, 3.334, 13.251], [-1.553, 3.409, 13.33], [1.772, 5.408, 13.435], [1.361, 2.607, 13.718], [-5.998, 5.59, 14.647], [-5.503, 8.748, 14.753], [-0.363, 1.235, 14.983], [-8.443, 9.296, 15.001], [-2.944, 5.051, 14.978], [-2.402, 8.07, 14.98], [-3.285, 1.848, 15.088], [0.067, 4.465, 15.17], [-9.022, 6.238, 15.242], [-4.258, 6.874, 16.523], [-4.683, 3.796, 16.582], [-7.143, 7.46, 16.583], [1.409, 2.56, 16.666], [1.935, 5.568, 16.673], [-7.663, 4.363, 16.569], [-1.628, 3.179, 16.69], [-6.799, 10.481, 16.707], [-1.209, 6.256, 16.706], [-2.951, 5.01, 18.26], [-3.348, 1.926, 18.273], [0.131, 4.404, 18.306], [-5.947, 5.607, 18.222], [-2.494, 8.084, 18.248], [-8.962, 6.237, 18.268], [-5.481, 8.694, 18.256], [-0.282, 1.296, 18.269], [-8.542, 9.269, 18.275], [-1.188, 6.246, 19.884], [-1.593, 3.154, 19.89], [1.907, 5.61, 19.877], [-4.23, 6.848, 19.886], [-4.668, 3.768, 19.879], [-7.232, 7.449, 19.875], [-7.681, 4.383, 19.883], [1.46, 2.531, 19.873], [-6.797, 10.54, 19.883], [-2.909, 5.006, 21.498], [-3.319, 1.914, 21.478], [0.153, 4.399, 21.505], [-5.97, 5.605, 21.535], [-2.493, 8.077, 21.508], [-8.995, 6.21, 21.521], [-5.504, 8.7, 21.505], [-0.261, 1.3, 21.512], [-8.556, 9.324, 21.477]]}}], "notes_on_the_results": {"notes": ["in 1 of its 4 cells the two crystals have mixed, so the interface isn't abrupt: the barrier there is that of the mixed layer found, and not of the contact's own crystal and face, and the interface energy includes the heat of that reaction, as far as this thin cell and short search let it go", "the search could add or remove atoms at the chemical potentials given, as if from a reservoir, and the interface energy includes what that gained; had the two crystals been their only source, with pure elements left over, the same cells would give 1.02 J/m², or less if those elements reacted in turn"]}, "run_times": ["structure search with the learned potential PET-MAD, 5 runs (88 to 194 atoms): 276 to 1,082 s each on 16 vCPUs (AMD EPYC, Intel Xeon).", "r²SCAN relaxation in our DFT code, 4 runs (88 to 194 atoms): 80 to 307 s each on 16 vCPUs (AMD EPYC).", "r²SCAN single point in our DFT code (187 atoms): 754 s on 60 vCPUs (Intel Xeon).", "r²SCAN single point in our DFT code, 3 runs (88 to 194 atoms): 182 to 402 s each on 16 vCPUs (AMD EPYC)."]}